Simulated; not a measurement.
{"formula": "ZnCr2O4", "space_group": "Fd-3m", "property": "the optical frequencies, with the atoms that move in each", "method": {"name": "lattice dynamics at Γ, starting from the crystal as relaxed in r²SCAN", "program": "our DFT code", "run_in": "r²SCAN", "as_run": ["Our DFT code calculated the vibrations at Γ from displacements in r²SCAN, for the relaxed crystal, in its magnetic order and averaged over that order's domains."], "in_general": "The harmonic frequencies at the zone centre of the primitive cell are calculated in the ground state's own method and magnetic order, for a metal or an insulator. They leave out the longitudinal shift, anharmonicity and the rest of the zone, so they can't show that a crystal is stable. Against 15 or more crystals' measurements, r²SCAN's and HSE06's highest frequency was typically 2 or 3% off, more if soft. Our DFT code gives the force constants, or VASP the forces on displaced atoms, from which our own scripts take them. The scripts impose the crystal's symmetry and the acoustic sum rule, and find the modes."}, "notes": ["Our DFT code calculated the vibrations at Γ from displacements in r²SCAN, for the relaxed crystal, in its magnetic order and averaged over that order's domains."], "values": {"lowest_optical_vibration_at_Γ_in_cm⁻¹": 182, "highest_vibration_at_Γ_without_the_longitudinal_shift_in_cm⁻¹": 687}, "structure": {"origin_choice": 2, "cell": {"a": 8.316}, "sites": [["Zn", "8a", 0.125, 0.125, 0.125], ["Cr", "16d", 0.5, 0.5, 0.5], ["O", "32e", 0.2612, 0.2612, 0.2612]], "relaxed_in": "r²SCAN", "starting_structure": "a measured one from the Crystallography Open Database"}, "notes_on_the_results": {"notes": ["Optical vibrations at Γ in cm⁻¹, each with the element that has the largest share of its kinetic energy: 182 (×3, 55% Zn), 183 (×3, 95% Zn), 207 (×3, 79% Cr), 305 (×2, 97% Cr), 359 (×3, 70% Cr), 433 (×3, 100% O), 445 (93% Cr), 453 (×2, 100% O), 459 (×3, 79% O), 485 (×3, 66% O), 488 (×2, 97% O), 508 (×3, 96% O), 603 (×3, 99% O), 608 (×3, 78% O), 655 (93% O), 687 (100% O). In a polar crystal these are the transverse frequencies.", "Each element's frequency in cm⁻¹, if one of its atoms moved in every primitive cell, all in step, with the other atoms held, as a root mean square over sites and directions: Zn 208, Cr 344 and O 503. The root mean square of all the frequencies at Γ, with the three acoustic ones as zero, is 430 cm⁻¹."]}, "run_times": {"this_calculation": ["Our DFT code, r²SCAN finite-difference Γ-point phonons with their ground state (28 atoms, 64 k-points, spin-polarised): 13 min on 16 vCPUs (Intel Xeon)."]}}